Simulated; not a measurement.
{"formula": "CaSe2", "space_group": "I4/mcm", "property": "band gap", "method": {"name": "HSE06, without phonons or spin–orbit coupling, but for the values that name the coupling", "program": "dft", "known_error": "In our tests on 150 semiconductors to which it gave 1 to 4 eV, HSE06 missed the measured gap by 0.3 eV on average, and was up to about 1 eV too narrow in ionic ones."}, "notes": ["HSE06's band edges were sought on its k-mesh, at points where the ground state's bands lie at or near their edges, and where its own levels pointed to a narrower gap. So a place that symmetry doesn't fix is usually taken from those bands, and is only rough.", "Coordinates of k are in the reciprocal axes of the conventional cell."], "structure": {"cell": {"a": 6.264, "c": 7.517}, "sites": [["Ca", "4a", 0, 0, 0.25], ["Se", "8h", 0.1355, 0.6355, 0]], "relaxed_in": "r²SCAN", "starting_structure": "a calculated one from the Alexandria database"}, "values": {"band_gap_eV": 1.26, "gap_type": "indirect", "valence_top_at": "zone-boundary point k = (0, 0, 1)", "conduction_bottom_at": "near k = (0.26, 0.26, 0)", "least_direct_gap_eV": 2.54, "least_direct_gap_at": "near k = (0.82, 0.16, 0)", "band_gap_with_spin_orbit_eV": 1.25}, "ground_state": {"method": "r²SCAN", "program": "dft", "energy_above_hull_meV_per_atom": 59, "band_gap_eV": 0.76, "magnetic_order": "none"}, "notes_on_the_results": {"notes": ["The gap with spin–orbit coupling is HSE06's, less the 0.01 eV that the coupling takes from the gap in r²SCAN on this structure."]}, "run_times": {"this_property": ["HSE06 single point with band energies (6 atoms, 5×5×5 k-mesh, bands at 6 k-points): 24 s on 16 vCPUs (AMD EPYC).", "r²SCAN+SOC single point with band energies (6 atoms, 5×5×5 k-mesh, with a search for the band edges over many further k-points): 8 s on 16 vCPUs (AMD EPYC).", "Together these used 8.5 vCPU-minutes.", "Of these, the runs added for a study of the band edges with spin–orbit coupling (methods run: r²SCAN+SOC) used 2.1 vCPU-minutes.", "A calculation may also rest on runs that weren't added for it."]}}